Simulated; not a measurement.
{"formula": "RbLiCuF6", "space_group": "Imma", "property": "effective masses", "method": {"name": "r²SCAN without spin–orbit coupling or phonons, as the bare bands' conductivity masses, averaged over each edge's carriers at 300 K", "program": "The DFT code and BoltzTraP2 26.3.1", "known_error": "We have no test on magnets or on bands as narrow as its holes', whose masses depend strongly on the functional, and whose real carriers often hop as small polarons."}, "notes": ["A carrier's mass is the harmonic mean over directions.", "The distance to the next band is the least at one k-point, among the states within 0.1 eV of the edge.", "The masses are averaged over magnetic domains.", "The moments are held in their order, which a real crystal may have lost at 300 K. Another order, even of nearly the same energy, can halve or double a heavy mass.", "The remaining notes are on the crystal's structure and ground state.", "r²SCAN can choose the wrong magnetic order, or give one to a crystal that really has none."], "caution": "Some of these results are doubtful; see the notes after them.", "values": {"electron_mass_mₑ": 1.4, "electron_masses_by_direction_mₑ": {"along a": 0.71, "along b": 2.0, "along c": 3.8}, "electron_density_of_states_mass_mₑ": 1.5, "effective_density_of_conduction_states_at_300_K_per_cm3": 4.4e+19, "distance_to_the_next_conduction_band_of_its_spin_eV": 0.27, "hole_mass_mₑ": 16, "hole_masses_by_direction_mₑ": {"along a": 11, "along b": 14, "along c": 34}, "hole_density_of_states_mass_mₑ": 14, "effective_density_of_valence_states_at_300_K_per_cm3": 1.3e+21, "distance_to_the_next_valence_band_of_its_spin_eV": 0.0}, "structure": {"cell": {"a": 6.676, "b": 7.315, "c": 10.128}, "sites": [["Rb", "4e", 0, 0.25, 0.5999], ["Li", "4c", 0.25, 0.25, 0.25], ["Cu", "4a", 0, 0, 0], ["F", "4e", 0, 0.25, 0.3293], ["F", "4e", 0, 0.25, 0.9416], ["F", "16j", 0.193, 0.0437, 0.1179]], "relaxed_in": "r²SCAN", "starting_structure": "a calculated one from the Alexandria database"}, "ground_state": {"method": "r²SCAN", "program": "dft", "energy_above_hull_meV_per_atom": 58, "magnetic_order": "antiferromagnetic"}, "notes_on_the_results": {"notes": ["The gap of these bands, 0.28 eV, is well under HSE06's, 0.51, but HSE06 can overstate the gaps of such compounds, so either may be the nearer.", "The real crystal may be a metal, without these band edges.", "The magnetic cell is twice as large as the crystal's primitive cell. That folds the bands, so the next band can be the same one, brought from another wavevector.", "The remaining notes are on the crystal's structure and ground state.", "Started from a learned potential's guess instead, DFT relaxes the crystal into another form, with space group C2/m and 13.54 Å³ per atom, which is 4 meV per atom lower.", "Without a U, the gap in r²SCAN of a compound with moments on an open d shell can be several times too narrow."]}, "run_times": {"this_property": ["r²SCAN single point with band energies, 7 runs (36 atoms, 90 k-points, spin-polarised): from 45 s (bands at 34 k-points) to 2.9 min (bands at 255 k-points) on 16 vCPUs (Intel Xeon), summing to 12 min.", "BoltzTraP2, band interpolation and Boltzmann transport (36 atoms, 30 bands, 484 irreducible k-points): 8 s on 4 vCPUs (AMD EPYC).", "Together these used 3.3 vCPU-hours."]}}